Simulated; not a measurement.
{"material": "amorphous Y₁O₀.₉₁N₀.₃₉ on monolayer MoS₂", "family": "amorphous insulators on monolayer channels", "design": {"channel": "MoS2", "host": "Y", "guest": null, "share": 0.5, "nitrogen": 0.3}, "what": "one periodic stack of partly crystallised Y₁O₀.₉₁N₀.₃₉ and monolayer MoS₂, with two interfaces", "formula": "Mo12Y48H8N20O46S24", "method": "A stack is periodic, with one perfect trigonal prismatic sheet of 12 formula units between the two faces of a film of the insulator. The film was melted and quenched alone by the learned potential PET-MAD, with every mass set to 25 u, and four hydrogens on each face, which extra anions balance (two H₂O in an oxide). Restraints kept it within 21 Å, the anions apart, and each hydrogen on an anion near its face. That potential, with D3's dispersion, laid the sheet on the film and set the stack's height. Then r²SCAN+rVV10 relaxed its atoms for up to about eight steps at Γ, and r²SCAN at one other k-point lined up the sheet and the film's middle by the potentials at their atoms. The insulator's edges are medians over 6 cells of the glass alone, which PET-MAD quenched and r²SCAN relaxed. They are from PBE0 with 1/ε∞ of exact exchange, in one snapshot of PET-MAD's zero-point and 300 K vibrations. The sheet is cut from the 2H crystal, as r²SCAN+rVV10 relaxes that. Its edges are the free sheet's in HSE06, each moved as spin–orbit coupling moves r²SCAN's. The code is our DFT code, but for the crystal, the spin–orbit shifts and the glass's ε∞, which are VASP's.", "check_against_measurements": {"summary": "This method failed its check, against 20 barriers for holes by photoemission on MoS₂ and WS₂ of one or more layers. A change of insulator was 1.31 eV off (root mean square), where 0.5 was allowed and predicting no change gives 1.28. The values were 1.0 eV off, and the worst, one each of TiO₂ and ZnO, 2.5 eV. Three changes of channel on silica were 0.95 eV off, against 0.57. Six conduction edges by internal photoemission were from 0.4 eV too low to 1.4 eV too high. These figures are from before hydrogen was tethered to the anions in the melt. The channel's gap, which the barrier for electrons subtracts, is unchecked, as are the density, the permittivity and the bonds.", "properties": {}}, "caveats": ["The barriers rest on the dipoles of the film's faces, which the potential and the assumed amount of hydrogen set, and the standard errors leave that out. The potential feels no long-range field, and nothing keeps a film unpolarised. So a stack's barriers are for the film's middle, between faces whose own can differ by 2 eV. An insulator that is grown on a sheet may meet it quite differently, and its screening of the sheet's gap isn't included.", "A stack has a gap if r²SCAN gives it over 0.3 eV at its one k-point. The others are averaged in, and the mean is unsound if they are the majority.", "By our own rule, a cell is partly crystallised if its cations' strongest Bragg peak is over half a perfect crystal's. Glassy ones have 0.15 to 0.4 of it, and some lie between.", "The hybrid's gaps of these glasses can miss those of real films by about 2 eV either way. Silica's is 9.9 eV against a measured 8.9 (Afanas'ev and Stesmans, 2000).", "The quick quench leaves defects in some films, such as molecules of water, or silicon with under four anions."], "caution": "Some of these results are doubtful; see the notes after them.", "this_stack": {"electron_barrier_ev": 2.171, "hole_barrier_ev": -0.82, "r2scan_gap_at_one_k_point_ev": 0.351}, "mean_of_all_stacks": {"electron_barrier_ev": null, "hole_barrier_ev": null, "percent_with_a_gap": 18.75}, "partly_crystallised": true, "strongest_bragg_peak_of_the_cations": 0.792, "closest_pair_across_without_hydrogen": {"atoms": "S–O", "angstrom": 2.96}, "hydrogens_on_no_anion": 0, "oxygens_with_two_or_more_hydrogens": 0, "quench_ps": 14.1, "structure_from_learned_potential": {"lattice_angstrom": [[11.0, 0.0, 0.0], [-5.5, 9.526, 0.0], [0.0, 0.0, 24.476]], "sites_fractional": [["Mo", 0.183, 0.6751, 0.054], ["S", 0.8519, 0.3442, 0.9904], ["S", 0.8506, 0.3408, 0.1179], ["Mo", 0.3502, 0.0073, 0.0525], ["S", 0.0156, 0.673, 0.9902], ["S", 0.0173, 0.6762, 0.118], ["Mo", 0.1819, 0.1727, 0.0521], ["S", 0.851, 0.8422, 0.9907], ["S", 0.8531, 0.8447, 0.1148], ["Mo", 0.3496, 0.5074, 0.0531], ["S", 0.0167, 0.1768, 0.9886], ["S", 0.0164, 0.1743, 0.1162], ["Mo", 0.5166, 0.8426, 0.0528], ["S", 0.182, 0.5086, 0.9909], ["S", 0.1842, 0.5081, 0.1173], ["Mo", 0.5175, 0.3417, 0.0528], ["S", 0.1841, 0.0064, 0.9888], ["S", 0.1846, 0.009, 0.1166], ["Mo", 0.6842, 0.675, 0.0538], ["S", 0.3501, 0.3401, 0.9891], ["S", 0.3476, 0.3384, 0.1159], ["Mo", 0.8499, 0.0102, 0.0521], ["S", 0.5175, 0.6746, 0.99], ["S", 0.517, 0.6766, 0.1166], ["Mo", 0.6848, 0.1753, 0.0526], ["S", 0.3487, 0.8392, 0.99], ["S", 0.3507, 0.8426, 0.117], ["Mo", 0.8511, 0.5085, 0.0549], ["S", 0.5177, 0.1755, 0.989], ["S", 0.5185, 0.1761, 0.1148], ["Mo", 0.0189, 0.8414, 0.0531], ["S", 0.6865, 0.5092, 0.9914], ["S", 0.6825, 0.5084, 0.1178], ["Mo", 0.0164, 0.3414, 0.0537], ["S", 0.6824, 0.0089, 0.9885], ["S", 0.6834, 0.0084, 0.1162], ["O", 0.7748, 0.1386, 0.2451], ["Y", 0.0089, 0.2917, 0.7385], ["Y", 0.8899, 0.6754, 0.6019], ["Y", 0.2159, 0.9809, 0.5739], ["O", 0.9754, 0.2272, 0.3492], ["O", 0.8524, 0.1079, 0.789], ["O", 0.2347, 0.0462, 0.4286], ["Y", 0.3658, 0.6268, 0.741], ["N", 0.7819, 0.8132, 0.2443], ["O", 0.5616, 0.9986, 0.7506], ["N", 0.2182, 0.6664, 0.4418], ["Y", 0.7839, 0.8097, 0.3943], ["N", 0.7295, 0.2792, 0.8539], ["Y", 0.1153, 0.7939, 0.3996], ["N", 0.3342, 0.4902, 0.6677], ["O", 0.2863, 0.1795, 0.6464], ["O", 0.7574, 0.1417, 0.5178], ["Y", 0.2213, 0.6965, 0.2772], ["Y", 0.4415, 0.4641, 0.3814], ["O", 0.6567, 0.8964, 0.3451], ["O", 0.1084, 0.4668, 0.2595], ["O", 0.0889, 0.0472, 0.864], ["N", 0.0058, 0.5925, 0.3411], ["Y", 0.5428, 0.6505, 0.6191], ["O", 0.0775, 0.7206, 0.8359], ["Y", 0.1064, 0.1379, 0.3951], ["O", 0.137, 0.1355, 0.5408], ["O", 0.1844, 0.9333, 0.7465], ["Y", 0.4442, 0.804, 0.3981], ["O", 0.8952, 0.0111, 0.4417], ["O", 0.5824, 0.7543, 0.7002], ["N", 0.8121, 0.53, 0.7699], ["Y", 0.2376, 0.2645, 0.847], ["O", 0.1655, 0.2247, 0.7615], ["O", 0.5275, 0.2615, 0.7109], ["O", 0.6349, 0.4741, 0.8765], ["O", 0.1323, 0.4713, 0.5567], ["Y", 0.2144, 0.9485, 0.8378], ["N", 0.0995, 0.7474, 0.5572], ["Y", 0.8478, 0.2194, 0.6086], ["O", 0.8704, 0.8846, 0.7389], ["Y", 0.7929, 0.1387, 0.4252], ["O", 0.798, 0.5119, 0.531], ["O", 0.8798, 0.6903, 0.4314], ["Y", 0.4505, 0.148, 0.3895], ["O", 0.6578, 0.8512, 0.8466], ["O", 0.4445, 0.1623, 0.5365], ["O", 0.3374, 0.9023, 0.3446], ["O", 0.2824, 0.7557, 0.7069], ["Y", 0.8887, 0.3699, 0.2799], ["N", 0.7192, 0.9853, 0.6121], ["Y", 0.1987, 0.3224, 0.6049], ["O", 0.8307, 0.7393, 0.8694], ["Y", 0.5591, 0.701, 0.2756], ["Y", 0.072, 0.6677, 0.7483], ["O", 0.812, 0.239, 0.6951], ["Y", 0.6497, 0.5763, 0.498], ["O", 0.784, 0.475, 0.2501], ["Y", 0.3927, 0.9976, 0.7053], ["O", 0.1145, 0.8079, 0.2508], ["O", 0.3282, 0.4905, 0.8789], ["Y", 0.6749, 0.2877, 0.506], ["O", 0.351, 0.5963, 0.3392], ["Y", 0.8923, 0.9769, 0.5603], ["Y", 0.3336, 0.2566, 0.4921], ["N", 0.0124, 0.1844, 0.6543], ["Y", 0.8943, 0.6968, 0.2746], ["N", 0.3685, 0.9408, 0.6183], ["Y", 0.7847, 0.4784, 0.3883], ["O", 0.1327, 0.5066, 0.7646], ["Y", 0.1056, 0.4635, 0.3887], ["O", 0.6906, 0.2874, 0.6008], ["O", 0.9872, 0.9191, 0.3416], ["N", 0.2415, 0.3662, 0.4342], ["O", 0.674, 0.6056, 0.3386], ["O", 0.423, 0.7297, 0.5643], ["O", 0.5456, 0.6746, 0.4419], ["N", 0.6674, 0.5415, 0.6529], ["O", 0.9836, 0.5859, 0.6619], ["Y", 0.373, 0.3416, 0.7207], ["Y", 0.5517, 0.3463, 0.2666], ["Y", 0.3259, 0.5615, 0.5007], ["O", 0.4117, 0.9452, 0.8626], ["Y", 0.5374, 0.9624, 0.5636], ["Y", 0.7023, 0.6527, 0.7352], ["Y", 0.0188, 0.5586, 0.5052], ["N", 0.56, 0.3657, 0.4385], ["N", 0.4566, 0.4804, 0.2378], ["Y", 0.0733, 0.0315, 0.6951], ["N", 0.4413, 0.4496, 0.5482], ["Y", 0.8828, 0.9447, 0.8257], ["N", 0.4941, 0.5155, 0.7819], ["Y", 0.5656, 0.6206, 0.8665], ["Y", 0.8656, 0.5486, 0.8593], ["N", 0.3497, 0.2561, 0.3305], ["Y", 0.5497, 0.018, 0.2839], ["Y", 0.7275, 0.9842, 0.7057], ["O", 0.6548, 0.2532, 0.3318], ["O", 0.4455, 0.8108, 0.2514], ["O", 0.0032, 0.9075, 0.6192], ["Y", 0.509, 0.3121, 0.6126], ["Y", 0.226, 0.6952, 0.6182], ["Y", 0.6411, 0.0448, 0.8322], ["O", 0.366, 0.1834, 0.824], ["O", 0.7507, 0.7507, 0.5553], ["N", 0.4432, 0.1178, 0.2401], ["Y", 0.7662, 0.4079, 0.6915], ["N", 0.883, 0.3767, 0.4385], ["Y", 0.9008, 0.0324, 0.2807], ["Y", 0.2305, 0.3544, 0.2658], ["N", 0.1036, 0.1362, 0.2444], ["O", 0.5558, 0.0324, 0.4297], ["Y", 0.5844, 0.3348, 0.8092], ["Y", 0.2179, 0.0349, 0.2719], ["H", 0.4297, 0.0829, 0.2006], ["H", 0.7704, 0.1301, 0.2056], ["H", 0.7888, 0.8232, 0.2027], ["H", 0.473, 0.5014, 0.1969], ["H", 0.3882, 0.8686, 0.8875], ["H", 0.7, 0.2689, 0.8943], ["H", 0.857, 0.773, 0.9066], ["H", 0.2824, 0.5097, 0.9086]]}, "structure_after_r2scan": {"lattice_angstrom": [[11.0, 0.0, 0.0], [-5.5, 9.526, 0.0], [0.0, 0.0, 24.476]], "sites_fractional": [["Mo", 0.2602, 0.7086, 0.0565], ["S", 0.9271, 0.3751, 0.9911], ["S", 0.9251, 0.3734, 0.1196], ["Mo", 0.4269, 0.0415, 0.0548], ["S", 0.0947, 0.7073, 0.9915], ["S", 0.0926, 0.7078, 0.1196], ["Mo", 0.2585, 0.2065, 0.0539], ["S", 0.9285, 0.8757, 0.9909], ["S", 0.9273, 0.875, 0.1177], ["Mo", 0.4257, 0.5391, 0.0548], ["S", 0.0934, 0.2099, 0.9899], ["S", 0.0936, 0.2067, 0.1188], ["Mo", 0.5929, 0.8741, 0.0546], ["S", 0.2582, 0.5426, 0.9934], ["S", 0.2604, 0.5399, 0.1201], ["Mo", 0.5941, 0.3742, 0.0533], ["S", 0.26, 0.0397, 0.9902], ["S", 0.2588, 0.041, 0.1185], ["Mo", 0.7601, 0.7075, 0.0537], ["S", 0.4259, 0.3735, 0.99], ["S", 0.4265, 0.3705, 0.1171], ["Mo", 0.9278, 0.0426, 0.0541], ["S", 0.5911, 0.7061, 0.9904], ["S", 0.5932, 0.7068, 0.1179], ["Mo", 0.76, 0.2078, 0.0544], ["S", 0.4256, 0.8732, 0.9915], ["S", 0.4287, 0.8767, 0.1194], ["Mo", 0.9271, 0.5413, 0.0554], ["S", 0.593, 0.2066, 0.9904], ["S", 0.5944, 0.2093, 0.1183], ["Mo", 0.0938, 0.874, 0.0547], ["S", 0.7631, 0.5413, 0.9903], ["S", 0.7588, 0.5419, 0.1179], ["Mo", 0.0925, 0.3735, 0.0556], ["S", 0.7595, 0.041, 0.9902], ["S", 0.7605, 0.0409, 0.1182], ["O", 0.7559, 0.1328, 0.251], ["Y", 0.9887, 0.2835, 0.7367], ["Y", 0.8677, 0.6645, 0.6016], ["Y", 0.1918, 0.9694, 0.572], ["O", 0.9486, 0.2027, 0.3555], ["O", 0.8326, 0.0992, 0.7884], ["O", 0.2162, 0.0397, 0.4277], ["Y", 0.3438, 0.6178, 0.7395], ["N", 0.7649, 0.81, 0.2408], ["O", 0.5415, 0.9878, 0.7483], ["N", 0.1924, 0.6505, 0.4402], ["Y", 0.7591, 0.7983, 0.3945], ["N", 0.7086, 0.2711, 0.8541], ["Y", 0.0884, 0.7852, 0.3984], ["N", 0.3068, 0.4796, 0.6674], ["O", 0.2626, 0.1724, 0.6455], ["O", 0.6976, 0.1118, 0.5106], ["Y", 0.1975, 0.6936, 0.2789], ["Y", 0.4205, 0.4584, 0.3816], ["O", 0.6557, 0.8873, 0.3401], ["O", 0.0894, 0.4565, 0.2702], ["O", 0.065, 0.0355, 0.8647], ["N", 0.972, 0.5843, 0.3383], ["Y", 0.5209, 0.6417, 0.6177], ["O", 0.0539, 0.7102, 0.837], ["Y", 0.0738, 0.1219, 0.4036], ["O", 0.1121, 0.1235, 0.5376], ["O", 0.1589, 0.9216, 0.7473], ["Y", 0.4057, 0.7773, 0.3944], ["O", 0.8656, 0.9944, 0.4479], ["O", 0.5598, 0.7426, 0.6992], ["N", 0.7871, 0.5205, 0.7705], ["Y", 0.2115, 0.2515, 0.8445], ["O", 0.142, 0.2122, 0.7598], ["O", 0.5038, 0.2507, 0.7123], ["O", 0.6105, 0.4625, 0.8793], ["O", 0.1075, 0.4608, 0.5561], ["Y", 0.1922, 0.9384, 0.8373], ["N", 0.0764, 0.7356, 0.5573], ["Y", 0.8235, 0.2079, 0.6083], ["O", 0.8475, 0.8743, 0.7374], ["Y", 0.7674, 0.1259, 0.423], ["O", 0.7752, 0.5034, 0.531], ["O", 0.8499, 0.678, 0.4335], ["Y", 0.4254, 0.1512, 0.3869], ["O", 0.6347, 0.8408, 0.8444], ["O", 0.4223, 0.1519, 0.5354], ["O", 0.2823, 0.8681, 0.3446], ["O", 0.2587, 0.7452, 0.7074], ["Y", 0.8629, 0.3724, 0.2782], ["N", 0.6964, 0.9765, 0.6108], ["Y", 0.175, 0.3128, 0.6043], ["O", 0.8049, 0.7312, 0.8726], ["Y", 0.5453, 0.6996, 0.2754], ["Y", 0.0499, 0.6578, 0.7488], ["O", 0.7925, 0.2308, 0.6941], ["Y", 0.6311, 0.5719, 0.497], ["O", 0.7652, 0.4749, 0.2413], ["Y", 0.368, 0.9856, 0.7058], ["O", 0.0908, 0.8014, 0.2478], ["O", 0.3068, 0.4704, 0.8821], ["Y", 0.6509, 0.2815, 0.5063], ["O", 0.3394, 0.5915, 0.3394], ["Y", 0.8693, 0.9643, 0.5576], ["Y", 0.3139, 0.2505, 0.4925], ["N", 0.9878, 0.1717, 0.6528], ["Y", 0.8718, 0.6889, 0.2744], ["N", 0.3416, 0.931, 0.6193], ["Y", 0.7611, 0.4696, 0.3886], ["O", 0.1115, 0.4968, 0.7658], ["Y", 0.0748, 0.4444, 0.3874], ["O", 0.6687, 0.2777, 0.6009], ["O", 0.9681, 0.911, 0.3441], ["N", 0.2186, 0.3573, 0.4336], ["O", 0.6552, 0.5996, 0.3369], ["O", 0.3977, 0.7193, 0.564], ["O", 0.5227, 0.6655, 0.4402], ["N", 0.641, 0.5279, 0.6534], ["O", 0.9599, 0.5759, 0.6629], ["Y", 0.3497, 0.3316, 0.7193], ["Y", 0.5337, 0.3421, 0.2653], ["Y", 0.3007, 0.5514, 0.5003], ["O", 0.389, 0.9314, 0.8604], ["Y", 0.5113, 0.9518, 0.5652], ["Y", 0.6789, 0.6419, 0.7341], ["Y", 0.997, 0.5492, 0.5042], ["N", 0.5347, 0.3568, 0.438], ["N", 0.4346, 0.4774, 0.2358], ["Y", 0.0513, 0.0211, 0.6929], ["N", 0.419, 0.4409, 0.5483], ["Y", 0.8603, 0.9336, 0.8236], ["N", 0.4722, 0.5025, 0.7824], ["Y", 0.5433, 0.6092, 0.8655], ["Y", 0.8402, 0.5386, 0.8588], ["N", 0.3368, 0.2555, 0.3277], ["Y", 0.541, 0.0155, 0.297], ["Y", 0.7071, 0.972, 0.704], ["O", 0.6492, 0.2758, 0.3286], ["O", 0.4295, 0.8118, 0.2589], ["O", 0.981, 0.8972, 0.6172], ["Y", 0.4862, 0.3019, 0.6123], ["Y", 0.2008, 0.683, 0.6183], ["Y", 0.6218, 0.0358, 0.8291], ["O", 0.3427, 0.1722, 0.8249], ["O", 0.7263, 0.7384, 0.5566], ["N", 0.4298, 0.1093, 0.2454], ["Y", 0.7425, 0.3974, 0.6912], ["N", 0.8594, 0.3638, 0.4381], ["Y", 0.881, 0.0237, 0.2835], ["Y", 0.2156, 0.3478, 0.2687], ["N", 0.0863, 0.1295, 0.2449], ["O", 0.5397, 0.0249, 0.3953], ["Y", 0.56, 0.3268, 0.8089], ["Y", 0.1986, 0.026, 0.2737], ["H", 0.415, 0.054, 0.2099], ["H", 0.7435, 0.1163, 0.2119], ["H", 0.7994, 0.83, 0.2014], ["H", 0.4695, 0.5133, 0.1972], ["H", 0.3619, 0.8379, 0.8727], ["H", 0.6649, 0.2581, 0.8924], ["H", 0.8541, 0.7773, 0.9059], ["H", 0.2507, 0.5006, 0.9017]]}, "definitions": "The barrier for holes is the channel's valence edge less the insulator's, and that for electrons is the insulator's conduction edge less the channel's. By our own rule, the glass's valence edge passes over one filled level for every 20 anions, which in oxides usually puts it 0.2 to 0.7 eV under the highest, and with nitrogen can put it further. Its conduction edge passes over up to as many empty levels that are spread over fewer than ten atoms.", "notes_on_the_results": {"caveats": ["Half or more of this design's stacks partly crystallised, so its mean barriers aren't those of a wholly amorphous insulator."], "why_null": "Most of this design's stacks have no gap, so charge can cross their interfaces and pin the line-up. The mean barriers are left null, as are those of each stack with no gap."}, "run_times": ["r²SCAN and HSE06 on the channel in our DFT code, 2 runs (3 to 12 atoms): 8 to 30 s each on 16 vCPUs (AMD EPYC, Intel Xeon).", "melt, quench and vibrations of the glass with PET-MAD, 6 runs (99 atoms): 997 to 1,136 s each on 4 vCPUs (Intel Xeon).", "r²SCAN relaxation of the glass in our DFT code, 6 runs (99 atoms): 90 to 743 s each on 16 vCPUs (AMD EPYC).", "levels of the glass in our DFT code, once with HSE06 and twice with dielectric-dependent PBE0, 6 runs (99 atoms): 201 to 365 s each on 16 vCPUs (AMD EPYC).", "melt and quench of the film with PET-MAD, 16 runs (122 atoms): 657 to 1,640 s each on 4 vCPUs (AMD EPYC, Intel Xeon).", "relaxation of the sheet on the film with PET-MAD and D3, 16 runs (158 atoms): 178 to 999 s each on 4 vCPUs (AMD EPYC, Intel Xeon).", "r²SCAN+rVV10 relaxation of the stack in our DFT code, 16 runs (158 atoms): 54 to 138 s each on 16 vCPUs (AMD EPYC, Intel Xeon)."]}